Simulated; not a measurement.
{"formula": "ZrIr2", "space_group": "Fd-3m", "property": "phonon-limited electrical resistivity", "method": {"name": "An attempt at harmonic phonons and their coupling to the electrons by linear response in r²SCAN, without spin–orbit coupling", "program": "dft", "known_error": "In our tests, several metals that have been made had an imaginary phonon in PBEsol, and of the 48 that didn't, three had one in r²SCAN."}, "notes": ["The remaining notes are on the crystal's structure and ground state.", "A real form can lie above another if it is made at high pressure or temperature. DFT can also misrank two forms, as r²SCAN puts rutile above anatase, and hcp Co above bcc."], "structure": {"origin_choice": 2, "cell": {"a": 7.385}, "sites": [["Zr", "8a", 0.125, 0.125, 0.125], ["Ir", "16d", 0.5, 0.5, 0.5]], "relaxed_in": "r²SCAN", "starting_structure": "a measured one from the Crystallography Open Database"}, "values": {"resistivity_300K_microohm_cm": null}, "ground_state": {"method": "r²SCAN", "program": "dft", "energy_above_hull_meV_per_atom": 117, "magnetic_order": "none"}, "notes_on_the_results": {"notes": ["No value is given. In r²SCAN it has an imaginary harmonic phonon, of 10.9i meV at Γ. The crystal may distort, or be held by its atoms' own motion, or the functional may be wrong. Over the three modes of that frequency, Ir has 100% of the atoms' mean square displacement. Of the mean square motion between Ir and its nearest neighbours (Ir), nearly all is across the bonds. Spin–orbit coupling is left out, which may matter with Ir.", "The remaining notes are on the crystal's structure and ground state.", "The crystal lies 117 meV per atom above another structure of this formula, one from Alexandria in space group I4_1/amd."]}, "run_times": {"this_property": ["r²SCAN single point, 2 runs (6 atoms): 5 s (5×5×5 k-mesh) and 10 s (1,024 k-points) on 4 vCPUs (Intel Xeon).", "r²SCAN relaxation (6 atoms, 7×7×7 k-mesh, 2 steps): 6 s on 4 vCPUs (Intel Xeon).", "r²SCAN DFPT electron–phonon coupling with its ground state, Boltzmann resistivity and Eliashberg equations, stopped early after an imaginary phonon (6 atoms, 432 k-points, 16-point q-mesh): 43 s on 16 vCPUs (AMD EPYC).", "Together these used 13 vCPU-minutes."]}}